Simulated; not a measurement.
{"formula": "C2H2AgClN2S2", "space_group": "P2_12_12_1", "property": "surface energy and band edges", "of": {"face": "(0 0 1)", "termination": "H, with N at 0.22 Å beneath it as cut"}, "method": {"name": "r²SCAN+rVV10 on a slab, with HSE06 for the band edges that are marked so", "program": "dft", "known_error": "In our tests on ten faces, ionisation energies were on average 0.4 eV off in HSE06 and 0.8 in r²SCAN, and up to 1.1 and 1.7 too low (MgO), and seven faces' affinities 0.3 and 0.4 eV off on average, and up to 0.9 and 1.2; the surface energy is untested."}, "notes": ["Layers, chains or molecules can stay where the learned potential left them, with forces under the limit, so the outer atoms' moves are unsure.", "The cut breaks no bond between nearest neighbours.", "The slab is bare and stoichiometric. A learned potential (PET-OMat) chose its cut and starting positions, from which r²SCAN+rVV10 relaxed it, with its middle held. A reconstruction may have been missed.", "The remaining notes are on the crystal's structure and ground state.", "r²SCAN+rVV10 puts Cu's and Ag's filled d levels too high, so such a compound's gap is typically 0.6 to 1.1 eV too narrow, and can close."], "values": {"surface_energy_J_per_m2": 0.16, "cleavage_energy_meV_per_A2": 20.5, "ionisation_energy_eV": 6.08, "electron_affinity_eV": 3.45, "ionisation_energy_hse06_eV": 6.62, "electron_affinity_hse06_eV": 3.11, "gap_at_face_eV": 2.63, "tensile_surface_stress_averaged_over_directions_N_per_m": 0.2, "outer_atoms_move_out_from_slab_middle_A": {"H": 0.04}}, "structure": {"cell": {"a": 3.854, "b": 8.415, "c": 18.493}, "sites": [["Ag", "4a", 0.035, 0.0306, 0.1881], ["C", "4a", 0.0315, 0.0264, 0.9415], ["C", "4a", 0.2266, 0.3537, 0.6482], ["N", "4a", 0.0465, 0.8799, 0.962], ["N", "4a", 0.099, 0.2855, 0.5887], ["H", "4a", 0.1313, 0.1227, 0.974], ["H", "4a", 0.0963, 0.1645, 0.58], ["S", "4a", 0.0775, 0.74, 0.2181], ["S", "4a", 0.1583, 0.5565, 0.6422], ["Cl", "4a", 0.0245, 0.4129, 0.9048]], "relaxed_in": "r²SCAN+rVV10", "starting_structure": "a measured one from the Crystallography Open Database", "slab": {"atoms": 80, "thickness_A": 37.0, "surface_cell": {"a": 3.85, "b": 8.42, "gamma": 90.0}}}, "ground_state": {"method": "r²SCAN+rVV10", "program": "dft", "energy_above_hull_meV_per_atom": 237, "magnetic_order": "none"}, "notes_on_the_results": {"notes": ["Another cut of this face gives 0.34 J/m²."]}, "run_times": {"this_property": ["The learned potential PET-OMat, first guess at the structure, which DFT may not use (40 atoms): 13 s on 4 vCPUs (Intel Xeon).", "The learned potential PET-OMat, screening and relaxations of candidate slabs, 4 runs: from 2.9 min (at most 128 atoms, 1 face) to 18 min (at most 128 atoms, 10 faces) on 16 vCPUs (AMD EPYC), summing to 41 min.", "r²SCAN+rVV10 relaxation in a fixed cell, 10 runs (cell with vacuum): from 37 s (40 atoms, 10 k-points, 9 steps) to 2.5 min (80 atoms, 5 k-points, 9 steps) on 16 vCPUs (Intel Xeon), summing to 15 min.", "r²SCAN+rVV10 single point, 17 runs: from 13 s (40 atoms, 8 k-points, cell with vacuum) to 1.8 min (120 atoms, 12 k-points, cell with vacuum) on 16 vCPUs (Intel Xeon), summing to 12 min.", "r²SCAN+rVV10 single point with band energies, 6 runs: from 12 s (40 atoms, 18 k-points, bands at 1 k-point) to 3.5 min (120 atoms, 12 k-points, bands at 15 k-points, cell with vacuum) on 16 vCPUs (Intel Xeon), summing to 12 min.", "HSE06 single point with band energies (40 atoms, 24 k-points, bands at 2 k-points): 49 s on 32 vCPUs (AMD EPYC).", "HSE06 single point, 4 runs (cell with vacuum): from 76 s (40 atoms, 8 k-points) to 3.5 min (80 atoms, 4 k-points) on 16 vCPUs (Intel Xeon), summing to 9.8 min.", "Together these used 24 vCPU-hours.", "These runs were for 6 cuts of its faces together."]}}